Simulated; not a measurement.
{"material": "amorphous SiO₂/largely crystalline HfO₂ with an oxide layer of 50% Eu and 50% Nb", "family": "dipole layers between amorphous silica and largely crystalline hafnia", "design": {"dopant": "Eu", "codopant": "Nb", "share": 50}, "added_cations_1e14_per_cm2": {"Eu": 3.63, "Nb": 3.63}, "method": "Learned potentials made this structure. NEP89 quenched the two films, and PET-MAD relaxed them, and then, with every mass set to 25 u, melted the middle of the stack at 5000 K, held it at 3200 K for 4.5 ps, cooled it to 1400 K in 9 ps and then to 100 K, and relaxed it. r²SCAN in VASP at 420 eV (PAW, Γ point, dipole correction) then relaxed it for up to 12 steps, towards 0.12 eV/Å. Atoms tagged 0 stayed where the potentials put them, and those tagged 2 moved as one body. A threshold shift is the vacuum step of a blank, which is the same stack with a layer of HfO₂, less this stack's. The learned potential is poor for open 4f shells, so it melted Y in place of Eu, and only the DFT relaxation tells the two apart. There Eu is trivalent, with its 4f electrons held in the core, so their levels are left out of the gap. Our DFT code has no PAW file of Eu, Gd or Yb with 4f in the core, so VASP calculated these cells. The undoped ones are our DFT code's.", "check_against_measurements": "This method missed its check: for six elements, differences between mean shifts were 0.32 V off, where 0.25 was allowed and predicting no change gives 0.44. That supports a large change's direction, and not its size. The other quantities are unchecked. No measured shift was compared for Eu. No measured shift was compared for Nb.", "limits": "There is no silicon channel, gate metal or fixed charge, and the layer was put at the interface by hand. The potentials have no explicit long-range electrostatics. PET-MAD's energies favour large dipoles more than r²SCAN's do, so it probably exaggerates differences between layers. The slab's free faces can set its gap. The melt's height is fixed by an assumed volume for each oxide, which the added thickness mostly repeats.", "note": "This is one small glass. Its step scatters from glass to glass by 0.6 to 1.2 V, depending on the layer, so only the mean of many is a prediction. A state's shares are of its weight inside VASP's PAW spheres, and another division would give other shares.", "zero_of_the_shifts": "The blank only adds HfO₂ to HfO₂, which should shift nothing, yet its vacuum step lies 0.26 ± 0.05 V from that of the stack with no layer, for an unknown cause. So the zero of these shifts is unsure by about that much, and those from the blank were mostly more negative than the measured ones. This layer's mean shift is negative from the blank and positive from the stack with no layer, so the calculation doesn't show which way it moves a threshold.", "threshold_shift_of_all_cells_V": {"mean": -0.213, "standard_error": 0.067, "cells": 127, "mean_from_the_stack_with_no_layer": 0.052}, "r2SCAN": {"vacuum_step_hafnia_less_silica_eV": -1.008, "slab_gap_eV": 3.25, "highest_filled_state_shares": {"O": 0.95, "Si": 0.0, "Hf": 0.05, "Eu": 0.0, "Nb": 0.0}, "lowest_empty_state_shares": {"O": 0.17, "Si": 0.01, "Hf": 0.03, "Eu": 0.02, "Nb": 0.78}, "threshold_shift_V": -0.916, "largest_force_left_eV_per_angstrom": 0.12, "dopants": {"Eu": {"effective_coordination_number": 6.02, "oxygen_bond_angstrom": 2.349, "share_of_its_oxygens_on_Si": 0.33, "share_of_its_oxygens_on_Hf": 0.43}, "Nb": {"effective_coordination_number": 4.27, "oxygen_bond_angstrom": 1.915, "share_of_its_oxygens_on_Si": 0.42, "share_of_its_oxygens_on_Hf": 0.26}}, "Si_O_Si_bridges": 43, "oxygens_on_one_Si": 10, "O_O_bonds": 0}, "structure_from_the_learned_potentials": {"cell_angstrom": [10.5, 10.5, 30.0], "elements": "O O O O O Si O Si O O O O Si O Si O Si O Si O O O O Si O Si Si Si O Si O O O Si O Si Si O Si Si O O Si O O Si O Si O O O O O O O Si Si O O O O Si O O O O O O Si O O Si O O O O Hf O Hf Hf Hf Hf O O O O O O O Hf O O O O O O Hf O Hf Hf O O O O O O Hf O O O O Hf O Hf O O O Hf O Hf O O O O Hf O O O O O Hf Hf Hf O O Hf Hf O O Hf O Hf Hf Hf O O O O O Eu O O O O O Nb O O O Nb Eu O Eu Eu Nb Nb O O", "tags": "111010001010100110011111111010010001111111010010001100111010000001000010112111222221212221211121221211112122112121212222221122122212111112112112111111111111111111111111", "positions_angstrom": [[5.704, 0.362, 13.228], [2.635, 7.734, 10.199], [4.985, 4.07, 12.611], [7.817, 4.798, 8.254], [10.257, 3.617, 12.349], [1.522, 1.25, 6.503], [5.402, 3.393, 7.997], [4.64, 0.647, 6.634], [6.827, 8.804, 11.792], [2.52, 8.545, 5.683], [4.187, 4.662, 10.04], [1.077, 5.396, 6.984], [4.268, 0.665, 9.658], [9.558, 6.74, 8.215], [8.636, 4.002, 7.098], [9.336, 1.997, 10.087], [3.892, 7.556, 11.212], [3.071, 0.876, 6.389], [10.462, 2.067, 8.857], [4.181, 8.854, 12.144], [3.676, 6.187, 12.12], [7.799, 6.942, 10.022], [5.392, 0.154, 10.662], [9.1, 3.339, 11.145], [0.448, 2.003, 14.298], [2.239, 5.822, 15.171], [5.549, 9.812, 12.052], [1.106, 8.886, 6.401], [7.758, 3.0, 11.946], [4.436, 5.568, 6.002], [0.708, 10.421, 5.94], [1.059, 2.857, 9.849], [4.964, 9.688, 6.001], [10.241, 6.297, 6.796], [1.336, 2.779, 5.898], [1.608, 8.825, 15.014], [3.84, 4.61, 11.614], [0.222, 8.738, 15.853], [2.137, 2.436, 10.937], [1.568, 0.934, 13.509], [1.548, 1.284, 11.934], [1.908, 7.281, 14.531], [2.011, 4.146, 6.53], [1.18, 9.898, 13.815], [1.316, 8.785, 8.027], [4.153, 4.334, 8.482], [3.573, 2.012, 10.25], [5.995, 3.208, 6.473], [0.04, 7.7, 6.018], [4.352, 5.691, 7.623], [9.226, 4.763, 10.299], [1.258, 4.706, 14.436], [7.597, 3.036, 6.367], [9.241, 5.176, 6.128], [2.965, 10.207, 9.568], [0.108, 3.694, 13.915], [6.701, 7.323, 11.129], [9.753, 3.099, 7.839], [6.651, 6.238, 12.346], [5.626, 4.54, 5.608], [3.855, 8.33, 7.922], [4.02, 8.399, 6.292], [4.667, 7.1, 5.556], [5.421, 1.825, 5.869], [1.115, 1.322, 8.048], [5.253, 7.296, 10.369], [2.792, 3.655, 7.883], [5.012, 0.698, 8.219], [2.661, 8.774, 8.944], [3.067, 4.83, 5.488], [2.505, 3.746, 11.828], [8.626, 5.834, 9.184], [4.066, 8.029, 18.525], [5.209, 0.077, 16.602], [2.271, 2.003, 24.51], [2.256, 2.98, 20.678], [4.096, 9.401, 20.327], [0.635, 0.242, 18.925], [7.52, 8.4, 24.084], [2.269, 5.814, 22.988], [0.52, 8.401, 24.086], [0.521, 3.15, 24.086], [7.521, 6.927, 22.696], [7.487, 0.776, 18.961], [0.52, 9.652, 22.501], [7.749, 1.54, 14.895], [0.521, 1.679, 22.696], [5.771, 7.255, 24.51], [0.521, 4.402, 22.503], [5.62, 6.697, 19.105], [9.268, 9.694, 24.457], [5.687, 5.546, 20.829], [6.528, 3.619, 18.379], [4.776, 2.61, 15.684], [9.269, 2.003, 24.509], [9.026, 3.058, 20.177], [4.021, 8.4, 24.087], [7.519, 1.678, 22.695], [5.688, 1.705, 19.173], [5.77, 5.814, 22.988], [5.731, 2.97, 20.724], [9.339, 0.358, 20.765], [7.582, 5.877, 19.032], [3.946, 2.906, 18.714], [2.27, 7.254, 24.512], [9.43, 0.366, 16.886], [5.769, 0.565, 22.985], [9.27, 7.253, 24.511], [5.813, 0.293, 20.848], [2.246, 5.543, 20.774], [4.018, 4.4, 22.504], [0.618, 9.375, 20.396], [7.52, 9.651, 22.5], [2.196, 6.746, 18.987], [4.018, 9.65, 22.502], [0.565, 8.03, 18.772], [2.268, 9.695, 24.46], [2.269, 0.565, 22.986], [0.52, 6.928, 22.697], [9.27, 0.565, 22.985], [5.77, 2.004, 24.51], [5.769, 4.446, 24.462], [0.61, 2.752, 18.822], [9.268, 5.492, 20.88], [7.52, 3.15, 24.086], [4.02, 1.678, 22.697], [3.956, 5.481, 18.918], [4.02, 6.927, 22.7], [7.518, 4.401, 22.503], [2.267, 4.445, 24.463], [7.4, 4.25, 20.338], [9.27, 5.814, 22.987], [7.631, 9.658, 20.345], [9.102, 6.751, 17.079], [6.526, 4.722, 14.955], [2.269, 1.548, 19.148], [3.927, 4.119, 20.451], [9.27, 4.443, 24.459], [2.299, 0.245, 20.853], [9.473, 1.473, 18.888], [5.77, 9.696, 24.459], [0.452, 4.111, 20.362], [9.397, 6.886, 19.289], [4.02, 3.15, 24.087], [5.971, 8.348, 20.233], [3.764, 5.291, 14.831], [2.988, 9.373, 15.699], [2.46, 1.476, 17.037], [2.362, 5.856, 16.809], [5.067, 8.461, 16.303], [5.314, 7.457, 14.414], [9.377, 3.819, 14.96], [4.072, 0.39, 19.017], [7.51, 8.746, 15.818], [5.806, 6.303, 17.112], [3.786, 1.027, 15.871], [2.391, 8.214, 20.469], [3.011, 1.257, 14.096], [8.274, 8.718, 18.556], [5.495, 5.776, 13.817], [4.401, 4.435, 16.915], [9.319, 8.287, 20.754], [7.814, 4.924, 16.83], [6.321, 2.41, 13.428], [9.249, 1.874, 15.745], [9.002, 8.667, 16.749], [0.466, 5.533, 18.954], [8.842, 2.854, 17.281]]}, "structure_after_r2SCAN": {"cell_angstrom": [10.5, 10.5, 30.0], "elements": "O O O O O Si O Si O O O O Si O Si O Si O Si O O O O Si O Si Si Si O Si O O O Si O Si Si O Si Si O O Si O O Si O Si O O O O O O O Si Si O O O O Si O O O O O O Si O O Si O O O O Hf O Hf Hf Hf Hf O O O O O O O Hf O O O O O O Hf O Hf Hf O O O O O O Hf O O O O Hf O Hf O O O Hf O Hf O O O O Hf O O O O O Hf Hf Hf O O Hf Hf O O Hf O Hf Hf Hf O O O O O Eu O O O O O Nb O O O Nb Eu O Eu Eu Nb Nb O O", "tags": "111010001010100110011111111010010001111111010010001100111010000001000010112111222221212221211121221211112122112121212222221122122212111112112112111111111111111111111111", "positions_angstrom": [[5.653, 0.119, 13.416], [2.604, 7.694, 10.166], [5.039, 3.994, 12.471], [7.817, 4.798, 8.254], [10.316, 3.571, 12.269], [1.522, 1.25, 6.503], [5.402, 3.393, 7.997], [4.64, 0.647, 6.634], [6.773, 8.774, 11.752], [2.52, 8.545, 5.683], [4.164, 4.677, 10.021], [1.077, 5.396, 6.984], [4.287, 0.678, 9.67], [9.558, 6.74, 8.215], [8.636, 4.002, 7.098], [9.361, 1.961, 10.076], [3.859, 7.498, 11.173], [3.071, 0.876, 6.389], [10.462, 2.067, 8.857], [4.116, 8.798, 12.108], [3.687, 6.134, 12.085], [7.793, 6.991, 9.937], [5.342, 0.25, 10.807], [9.132, 3.33, 11.103], [0.628, 1.92, 14.14], [2.406, 5.734, 15.012], [5.483, 9.734, 12.104], [1.106, 8.886, 6.401], [7.788, 2.992, 11.877], [4.436, 5.568, 6.002], [0.708, 10.421, 5.94], [1.048, 2.93, 9.796], [4.964, 9.688, 6.001], [10.241, 6.297, 6.796], [1.336, 2.779, 5.898], [1.877, 8.725, 14.789], [3.833, 4.565, 11.581], [0.555, 8.591, 15.705], [2.134, 2.441, 10.843], [1.72, 0.859, 13.316], [1.56, 1.215, 11.75], [2.152, 7.182, 14.31], [2.011, 4.146, 6.53], [1.367, 9.815, 13.638], [1.316, 8.785, 8.027], [4.153, 4.334, 8.482], [3.568, 2.053, 10.143], [5.995, 3.208, 6.473], [0.04, 7.7, 6.018], [4.352, 5.691, 7.623], [9.242, 4.775, 10.287], [1.351, 4.652, 14.343], [7.597, 3.036, 6.367], [9.241, 5.176, 6.128], [3.011, 10.182, 9.594], [0.234, 3.61, 13.815], [6.69, 7.311, 11.046], [9.753, 3.099, 7.839], [6.757, 6.149, 12.178], [5.626, 4.54, 5.608], [3.855, 8.33, 7.922], [4.02, 8.399, 6.292], [4.667, 7.1, 5.556], [5.421, 1.825, 5.869], [1.115, 1.322, 8.048], [5.225, 7.28, 10.324], [2.792, 3.655, 7.883], [5.012, 0.698, 8.219], [2.661, 8.774, 8.944], [3.067, 4.83, 5.488], [2.504, 3.7, 11.808], [8.626, 5.834, 9.184], [4.364, 7.82, 18.329], [5.505, 0.031, 16.528], [2.55, 1.731, 24.243], [2.541, 2.731, 20.428], [4.354, 9.157, 20.09], [0.913, 0.003, 18.67], [7.8, 8.129, 23.816], [2.548, 5.542, 22.721], [0.8, 8.13, 23.818], [0.8, 2.878, 23.818], [7.8, 6.656, 22.428], [7.761, 0.537, 18.752], [0.799, 9.38, 22.234], [7.965, 1.324, 14.649], [0.8, 1.407, 22.428], [6.051, 6.984, 24.242], [0.8, 4.13, 22.235], [5.901, 6.463, 18.901], [9.548, 9.423, 24.189], [5.97, 5.273, 20.586], [6.778, 3.362, 18.124], [5.053, 2.434, 15.343], [9.549, 1.731, 24.242], [9.302, 2.816, 19.952], [4.3, 8.129, 23.819], [7.799, 1.406, 22.428], [5.945, 1.43, 18.893], [6.049, 5.542, 22.72], [6.01, 2.702, 20.449], [9.619, 0.093, 20.514], [7.856, 5.622, 18.819], [4.216, 2.666, 18.482], [2.549, 6.982, 24.244], [9.646, 0.107, 16.7], [6.049, 0.293, 22.718], [9.55, 6.982, 24.243], [6.076, 0.038, 20.587], [2.522, 5.28, 20.534], [4.298, 4.128, 22.237], [0.881, 9.137, 20.144], [7.799, 9.38, 22.232], [2.455, 6.513, 18.762], [4.298, 9.379, 22.235], [0.808, 7.788, 18.554], [2.547, 9.424, 24.192], [2.549, 0.294, 22.719], [0.8, 6.657, 22.429], [9.55, 0.294, 22.717], [6.05, 1.733, 24.243], [6.049, 4.174, 24.194], [0.878, 2.505, 18.606], [9.56, 5.236, 20.636], [7.8, 2.878, 23.818], [4.3, 1.406, 22.429], [4.226, 5.27, 18.708], [4.299, 6.655, 22.432], [7.797, 4.129, 22.235], [2.547, 4.173, 24.195], [7.656, 3.97, 20.088], [9.55, 5.543, 22.719], [7.884, 9.408, 20.105], [9.424, 6.511, 16.867], [6.661, 4.549, 14.785], [2.537, 1.312, 18.915], [4.206, 3.865, 20.201], [9.549, 4.172, 24.192], [2.556, -0.007, 20.606], [9.744, 1.229, 18.691], [6.05, 9.424, 24.191], [0.731, 3.867, 20.124], [9.665, 6.627, 19.078], [4.3, 2.878, 23.819], [6.247, 8.099, 20.021], [3.888, 5.122, 14.653], [3.283, 9.283, 15.418], [2.752, 1.32, 16.782], [2.555, 5.805, 16.64], [5.439, 8.348, 16.16], [5.413, 7.363, 14.224], [9.508, 3.674, 14.861], [4.308, 0.154, 18.812], [7.808, 8.512, 15.542], [6.089, 6.126, 16.917], [4.053, 0.821, 15.588], [2.65, 7.98, 20.217], [3.17, 1.236, 13.827], [8.466, 8.452, 18.327], [5.629, 5.646, 13.665], [4.677, 4.216, 16.69], [9.578, 8.043, 20.5], [8.11, 4.674, 16.592], [6.346, 2.266, 13.348], [9.471, 1.619, 15.547], [9.295, 8.429, 16.543], [0.746, 5.293, 18.732], [9.112, 2.592, 17.121]]}, "run_times": ["melt and quench of 2 cells with the learned potential PET-MAD, 64 runs (168 atoms): 2,501 to 6,194 s each on 4 vCPUs (AMD EPYC, Intel Xeon).", "r²SCAN relaxation in VASP, 128 runs (168 atoms): 1,434 to 18,487 s each on 16 vCPUs (AMD EPYC, Intel Xeon).", "HSE06 single point in VASP, 4 runs (168 atoms): 1,682 to 2,807 s each on 16 vCPUs (AMD EPYC, Intel Xeon)."]}